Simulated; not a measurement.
{"formula": "Al2(SeO3)3·6H2O", "space_group": "P-62c", "property": "band gap", "method": {"name": "HSE06, without phonons or spin–orbit coupling, but for the values that name the coupling", "program": "dft", "known_error": "In our tests on crystals of molecules or rare-gas atoms, HSE06's gap was 2 to 4.6 eV narrower than our G₀W₀'s and 3.8 narrower than one measured band gap, though 0.3 above one edge of absorption."}, "notes": ["HSE06's band edges were sought on its k-mesh, at points where the ground state's bands lie at or near their edges, and where its own levels pointed to a narrower gap. So a place that symmetry doesn't fix is usually taken from those bands, and is only rough.", "Coordinates of k are in the reciprocal axes of the conventional cell."], "caution": "The crystal's structure or ground state is in some doubt; see the notes after the results.", "values": {"band_gap_eV": 6.41, "gap_type": "indirect, but nearly direct", "valence_top_at": "near k = (0.2, 0.2, 0)", "conduction_bottom_at": "near k = (0, 0, 0.25)", "least_direct_gap_eV": 6.42, "least_direct_gap_at": "Γ", "band_gap_with_spin_orbit_eV": 6.41}, "structure": {"cell": {"a": 8.688, "c": 10.618}, "sites": [["Al", "4f", "1/3", "2/3", 0.0299], ["H", "12i", 0.0541, 0.4801, 0.5987], ["H", "12i", 0.1947, 0.4166, 0.6381], ["Se", "6h", 0.1274, 0.7493, 0.25], ["O", "6h", 0.3129, 0.2251, 0.25], ["O", "12i", 0.133, 0.6228, 0.1266], ["O", "12i", 0.164, 0.4808, 0.5737]], "relaxed_in": "r²SCAN+rVV10", "starting_structure": "a calculated one from the Materials Project"}, "ground_state": {"method": "r²SCAN+rVV10", "program": "dft", "energy_above_hull_meV_per_atom": 2, "band_gap_eV": 5.32, "magnetic_order": "none"}, "notes_on_the_results": {"notes": ["Spin–orbit coupling doesn't change the gap in r²SCAN on this structure, and so is taken not to change HSE06's.", "The remaining notes are on the crystal's structure and ground state.", "Learned potentials relaxed some other structures of this formula and put them higher, and DFT didn't calculate them, so one may still be lower."]}, "run_times": {"this_property": ["HSE06 single point with band energies (64 atoms, 18 k-points, bands at 4 k-points): 93 s on 32 vCPUs (Intel Xeon).", "r²SCAN single point, 2 runs (64 atoms): 37 s (3×3×3 k-mesh) and 52 s (100 k-points) on 4 vCPUs.", "r²SCAN single point with band energies (64 atoms, 3×3×3 k-mesh, bands at 30 k-points): 1.9 min on 4 vCPUs (Intel Xeon 6975P-C).", "r²SCAN single point with band energies (64 atoms, 3×3×3 k-mesh, bands at 17 k-points): 58 s on 16 vCPUs (Intel Xeon).", "r²SCAN+SOC single point with band energies (64 atoms, 3×3×3 k-mesh, with a search for the band edges over many further k-points): 6.0 min on 16 vCPUs (Intel Xeon).", "Together these used 2.9 vCPU-hours.", "Of these, the runs added for a study of the band edges with spin–orbit coupling (methods run: r²SCAN, r²SCAN+SOC) used 2.1 vCPU-hours.", "A calculation may also rest on runs that weren't added for it."]}}